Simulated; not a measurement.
{"formula": "FeV2O4", "space_group": "Fd-3m", "property": "relaxed structure and ground state", "method": {"name": "r²SCAN", "program": "dft", "in_general": "The crystal is relaxed with density functional theory in a plane-wave PAW code, using r²SCAN, a meta-GGA functional, with spin. DFT starts from a learned potential's guess (PET-MAD or PET-OMat) where that lies near the starting structure, and from the starting structure too where the guess goes far. A few collinear magnetic orders are tried wherever a moment survives, and the relaxation keeps the starting symmetry unless such an order lowers it. All this is at 0 K, for perfectly ordered crystals, without zero-point energy, spin–orbit coupling, a Hubbard U or long-range dispersion forces."}, "caution": "Some of these results are doubtful; see the notes after them.", "values": {"volume_Å3_per_atom": 10.5, "density_g_per_cm3": 5.01, "formation_energy_eV_per_atom": -2.308, "cohesive_energy_eV_per_atom": 5.93, "band_gap_eV": 0.36, "least_direct_gap_eV": 0.46, "magnetic_order": "antiferromagnetic", "net_spin_moment_μB_per_formula_unit": 0.0, "largest_atomic_spin_moment_μB": 3.51}, "structure": {"origin_choice": 2, "cell": {"a": 8.377}, "sites": [["Fe", "8a", 0.125, 0.125, 0.125], ["V", "16d", 0.5, 0.5, 0.5], ["O", "32e", 0.2566, 0.2566, 0.2566]], "relaxed_in": "r²SCAN", "starting_structure": "a measured one from the Crystallography Open Database", "before_relaxation": {"space_group": "Fd-3m", "origin_choice": 2, "cell": {"a": 8.453}, "sites": [["Fe", "8a", 0.125, 0.125, 0.125], ["V", "16d", 0.5, 0.5, 0.5], ["O", "32e", 0.261, 0.261, 0.261]]}}, "measured": ["Measured at an unlisted temperature: a = 8.453 Å (Reuter et al., Zeitschrift für anorganische und allgemeine Chemie, 1969; COD 9012329). The relaxed volume is 2.7% smaller. In the measured cell, the relaxed fractional coordinates put every atom within 0.07 Å of its measured place."], "notes_on_the_results": {"notes": ["Relaxed FeV₂O₄: space group Fd-3m, 14 atoms in the primitive cell, 10.50 Å³ per atom, 5.01 g/cm³", "Neighbours: Fe has 4 O at 1.91 Å [FeO₄ tetrahedron]. V has 6 O at 2.04 Å [VO₆ octahedron, angles 87 to 93°]. O has 1 Fe at 1.91 Å and 3 V at 2.04 Å. The shortest V–V distance is 2.96 Å, Fe–V 3.47 Å and Fe–Fe 3.63 Å.", "Formation energy: −2.308 eV per atom, from ferromagnetic bcc Fe (space group Im-3m), bcc V (space group Im-3m) and O₂ molecules.", "Magnetism: undecided, since the states that were compared may fill their orbitals differently. The results here are for the one that ends lowest, which is antiferromagnetic, with no net moment. Spins are opposed in 2/3 of the V–V pairs at 2.96 Å and in half of the Fe–V pairs at 3.47 Å. The spins form (100) layers 1.0 Å apart, two up and two down. The moments within atomic spheres, whose radii are about 0.4 of each atom's shortest bond and so grow with it, are Fe ±3.51, V ±1.63, O ±0.12 μB.", "This is the lowest state found from 20 collinear starts. On the structure to which parallel spins first relaxed, rougher runs with fewer k-points give the states these energies in meV per Fe or V atom, by the share of pairs that are opposed: Fe opposed to V (none of V–V at 2.98 Å, all of Fe–V at 3.49 Å and none of Fe–Fe at 3.64 Å), −194; this order (2/3 of V–V at 2.98 Å, half of Fe–V at 3.49 Å and all of Fe–Fe at 3.64 Å), −164; 2/3 of V–V at 2.98 Å, half of Fe–V at 3.49 Å and none of Fe–Fe at 3.64 Å, −152; parallel, 0. With each relaxed and with the full k-points, this state lies 166 meV per Fe or V atom below parallel spins. The order that is lowest in the list ends 4.2 meV per Fe or V atom above this one. The list leaves out further states, from −140 up.", "The starting symmetry leaves electrons in a partly filled degenerate level, which this order's lower symmetry splits. Parallel spins weren't found with it split alike, so the difference between the two isn't a coupling of spins alone, and isn't counted as one.", "This order strains the crystal by up to 1.1% and shifts atoms by up to 0.08 Å, which is averaged out in the structure above. Before that averaging, V has 6 O at 2.00 to 2.09 Å.", "Band gap (r²SCAN): 0.36 eV, indirect, from X to a point near k = (0.48, 0.48, 0.04). The least direct gap is 0.46 eV, at Γ. Here k is in the reciprocal axes of the conventional cell."]}, "run_times": {"this_calculation": ["r²SCAN single point, 13 runs (spin-polarised): from 13 s (14 atoms, 128 k-points, light settings) to 91 s (28 atoms, 64 k-points, light settings) on 4 vCPUs, summing to 7.8 min.", "r²SCAN relaxation (14 atoms, 6×6×6 k-mesh, spin-polarised, 6 steps): 25 s on 16 vCPUs (AMD EPYC).", "r²SCAN single point, 14 runs (14 atoms): from 6 s (5×5×5 k-mesh, light settings) to 36 s (5×5×5 k-mesh, spin-polarised, light settings) on 4 vCPUs, summing to 4.4 min.", "r²SCAN single point, 3 runs (spin-polarised): from 12 s (28 atoms, 64 k-points, light settings) to 14 s (14 atoms, 600 k-points) on 16 vCPUs (AMD EPYC), summing to 38 s.", "r²SCAN relaxation, 5 runs (14 atoms, spin-polarised): from 8 s (7×7×7 k-mesh, 5 steps) to 28 s (245 k-points, 9 steps) on 16 vCPUs, summing to 91 s.", "r²SCAN single point with band energies, 3 runs (14 atoms, 245 k-points, spin-polarised): from 12 s (bands at 62 k-points) to 20 s (bands at 22 k-points) on 16 vCPUs (AMD EPYC), summing to 50 s.", "Together these used 1.7 vCPU-hours."]}}